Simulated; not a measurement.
{"formula": "Sr2Rh5Sn4", "space_group": "Fmmm", "property": "relaxed structure and formation energy", "method": {"name": "r²SCAN", "program": "dft", "known_error": "On alloys and other crystals with few anions or none in our tests, it missed measured formation enthalpies by 0.05 eV per atom and volumes by 1.5% on average. Its competing phases and elements may have used any of our builds. Put on one zero, their energies agreed within 0.13 meV per atom in nine of ten, but about one magnetic run in fifty ended in another state."}, "notes": ["A learned potential took the relaxation's first steps, and DFT finished it. No distortion of lower symmetry was looked for, except any that an order of spins or orbitals brings, so the crystal may be unstable against one.", "The values with spin–orbit coupling rest on a further run, with no atom moved. All the others leave it out.", "The hull is built from a list of measured and predicted phases of these elements, in the same method. Most of those were relaxed by a learned potential and then loosely by DFT, which in a few left the potential's cell as it was.", "In our tests the cohesive energies of 22 transition metals missed by 0.4 eV per atom on average, and a compound carries its elements' errors in proportion.", "The states at the Fermi level are averaged over about 0.1 eV.", "A label such as Rh1 counts that element's sites, in the structure's order.", "The formation energy is relative to fcc Sr (ferromagnetic in r²SCAN, unlike the real metal; the moments lower that metal by about 8 meV per Sr atom), fcc Rh and grey Sn.", "Our list of phases has no other structure of this formula, so none was compared.", "r²SCAN puts grey tin, the reference for Sn, about 0.1 eV per atom too far below white tin, the metal (against the real difference in Mehl et al., arXiv:2010.07168). So a metal's formation energy can be about 0.1 eV too high for each Sn atom, as our fit to measured intermetallics also finds, with a wide scatter. That changes its energy above the hull only where elemental Sn is a competing phase."], "values": {"formation_energy_eV_per_atom": -0.604, "energy_above_hull_meV_per_atom": 32, "cohesive_energy_eV_per_atom": 4.59, "band_gap_eV": 0.0, "states_at_fermi_level_per_eV_per_atom": 0.46, "unenhanced_sommerfeld_coefficient_mJ_per_K2_per_mol_of_atoms": 1.1, "density_g_per_cm3": 7.98, "volume_Å3_per_atom": 22.03, "magnetic_order": "none", "formation_energy_with_spin_orbit_eV_per_atom": -0.601, "band_gap_with_spin_orbit_eV": 0.0, "states_at_fermi_level_with_spin_orbit_per_eV_per_atom": 0.47, "dimensions_of_bonding": 3, "is_polar": false, "nearest_neighbours_Å": {"Rh–Sn": 2.58, "Sr–Sn": 3.44}, "neighbours": {"Sr": "8 Sn (4 at 3.44, 2 at 3.51 and 2 at 4.20 Å), 10 Rh (4 at 3.56, 2 at 3.57 and 4 at 3.58 Å) and 1 Sr at 3.85 Å", "Rh1": "4 Sn at 2.61 Å, 4 Rh at 3.00 Å and 4 Sr at 3.57 Å", "Rh2": "4 Sn at 2.66 Å, 4 Rh (2 at 3.00 and 2 at 3.01 Å) and 4 Sr at 3.56 Å", "Rh3": "4 Sn at 2.58 Å, 2 Rh at 3.01 Å and 4 Sr at 3.58 Å", "Sn": "5 Rh (2 at 2.58, 1 at 2.61 and 2 at 2.66 Å), 5 Sn (3 at 3.36 to 3.52 and 2 at 3.99 to 4.20 Å) and 4 Sr (2 at 3.44, 1 at 3.51 and 1 at 4.20 Å)"}, "lowest_mixture_of_other_formulas": [{"formula": "SrRh3Sn2", "space_group": "P6/mmm", "share_of_atoms": 0.545, "formation_energy_eV_per_atom": -0.601, "structure_is_from": "Alexandria"}, {"formula": "SrRh2Sn2", "space_group": "P4/nmm", "share_of_atoms": 0.455, "formation_energy_eV_per_atom": -0.679, "structure_is_from": "OQMD"}], "energy_above_that_mixture_meV_per_atom": 32}, "structure": {"cell": {"a": 6.014, "b": 10.368, "c": 15.543}, "sites": [["Sr", "8i", 0, 0, 0.3762], ["Rh", "4a", 0, 0, 0], ["Rh", "8e", 0.25, 0.25, 0], ["Rh", "8f", 0.25, 0.25, 0.25], ["Sn", "16m", 0, 0.162, 0.1282]], "relaxed_in": "r²SCAN", "before_relaxation": {"source": "a calculated one from the Alexandria database", "space_group": "Fmmm", "cell": {"a": 6.059, "b": 10.42, "c": 15.677}, "sites": [["Sr", "8i", 0, 0, 0.3774], ["Rh", "4a", 0, 0, 0], ["Rh", "8e", 0.25, 0.25, 0], ["Rh", "8f", 0.25, 0.25, 0.25], ["Sn", "16m", 0, 0.1606, 0.1288]]}}, "notes_on_the_results": {"notes": ["The relaxed crystal is itself among the listed phases, one from Alexandria.", "No lower state came from starting with parallel or opposed spins."]}, "run_times": {"relaxation_and_ground_state": ["The learned potential PET-MAD, first guess at the structure, which DFT may not use (11 atoms): 16 s on 4 vCPUs (Intel Xeon).", "r²SCAN single point, 9 runs (11 atoms): from 12 s (135 k-points, light settings) to 33 s (384 k-points) on 4 vCPUs (AMD EPYC), summing to 3.1 min.", "r²SCAN single point, 5 runs (22 atoms, spin-polarised, light settings): from 22 s (72 k-points) to 42 s (96 k-points) on 16 vCPUs (AMD EPYC), summing to 2.6 min.", "r²SCAN relaxation, 2 runs (11 atoms): 12 s (144 k-points, 5 steps) and 18 s (384 k-points, 4 steps) on 16 vCPUs (AMD EPYC).", "r²SCAN single point with band energies (11 atoms, 192 k-points, bands at 198 k-points): 18 s on 16 vCPUs (AMD EPYC).", "r²SCAN single point with density of states (11 atoms, 81 k-points, 648-point k-mesh for the density of states): 13 s on 16 vCPUs (AMD EPYC).", "r²SCAN+SOC single point with density of states (11 atoms, 81 k-points, 648-point k-mesh for the density of states): 44 s on 16 vCPUs (AMD EPYC).", "Together these used 83 vCPU-minutes."]}}